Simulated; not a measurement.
{"formula": "BaMn4Sb12", "space_group": "Im-3", "property": "magnetic moments under pressure", "method": {"name": "r²SCAN+rVV10, from cells of slightly less and more volume with the shape and atoms relaxed, at 0 K", "program": "dft", "known_error": "In our tests of r²SCAN on three strongly magnetic metals, the net moment's fall with pressure was within 12% of the measured one in two of them, but three times too small in YFe₂, and in 29 crystals whose d ln m/d ln V was 1 or more, another meta-GGA found no magnetic order in half, and typically differed by a factor of two in the rest."}, "notes": ["The values leave out spin–orbit coupling.", "The remaining notes are on the crystal's structure and ground state.", "r²SCAN+rVV10 can give a metal moments that are too large, or that the real one lacks, and can choose the wrong order."], "caution": "The crystal's structure or ground state is in some doubt; see the notes after the results.", "values": {"log_moment_slope_with_log_volume": 1.15, "hydrostatic_bulk_modulus_GPa": 42.0}, "structure": {"cell": {"a": 9.592}, "sites": [["Ba", "2a", 0, 0, 0], ["Mn", "8c", 0.25, 0.25, 0.25], ["Sb", "24g", 0, 0.1521, 0.3443]], "relaxed_in": "r²SCAN+rVV10", "starting_structure": "a guess, made by putting other elements into another crystal's structure, and relaxing or resizing it with learned potentials"}, "ground_state": {"method": "r²SCAN+rVV10", "program": "dft", "energy_above_hull_meV_per_atom": 55, "magnetic_order": "antiferromagnetic"}, "notes_on_the_results": {"notes": ["With 2% less and more volume (steps of 0.02 in ln V), and the shape and atoms relaxed, in the same magnetic order, the pressure changes by +0.87 and −0.81 GPa, which is a bulk modulus of 42.0 GPa.", "The integral of the spin density's size, which is 1.01 μB per atom, changes by −2.42% when squeezed and by +2.20% when stretched, so d ln m/d ln V is 1.15.", "The remaining notes are on the crystal's structure and ground state.", "In its magnetic order, a distortion strains the crystal by up to 0.6% and shifts atoms by up to 0.02 Å, which is averaged out in the structure that is given."]}, "run_times": {"this_property": ["r²SCAN+rVV10 relaxation in a fixed cell, 6 runs (34 atoms, 120 k-points, spin-polarised): from 96 s (3 steps) to 5.1 min (4 steps) on 16 vCPUs, summing to 19 min."]}}